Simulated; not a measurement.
{"formula": "Hf6IrSn", "space_group": "R-3", "property": "Mössbauer parameters", "of": {"nucleus": "193Ir"}, "method": {"name": "r²SCAN", "program": "dft", "known_error": "These runs use's own PAW data, which differ from the ground state's."}, "notes": ["Spin–orbit coupling is left out, which can move the gradients at and beside Hf, Ir and Sn. In our tests it moved some heavy elements' by next to nothing, and Bi's in Bi₂Se₃ by over half."], "values": {"sites": {"Ir": {"isomer_shift_mm_per_s": 1.7, "quadrupole_splitting_mm_per_s": -1.81, "Vzz_1e21_V_per_m2": -11.7, "asymmetry": 0, "Vzz_axis": "along c"}}}, "structure": {"cell": {"a": 8.042, "c": 8.944}, "sites": [["Hf", "18f", 0.0162, 0.2427, 0.222], ["Ir", "3a", 0, 0, 0], ["Sn", "3b", 0, 0, 0.5]], "relaxed_in": "r²SCAN", "starting_structure": "a calculated one from the Alexandria database"}, "ground_state": {"method": "r²SCAN", "program": "dft", "energy_above_hull_meV_per_atom": 93, "magnetic_order": "none"}, "notes_on_the_results": {"notes": ["The parameters are for atoms at rest. Velocities are for the γ ray of 73 keV. The splitting has the sign of eQVzz, for the ground level's tabulated quadrupole moment Q of +751 mb (Stone, IAEA, INDC(NDS)-0833, 2021).", "By Löwdin's projections in the DFT code, Ir's d orbitals hold 7.88 electrons, and dxy + dx²−y² − (dxz + dyz)/2 − dz² is +0.05, with z along the axis of Vzz. These counts move charge from anions to cations, so they compare only between sites with like neighbours, and to about 0.03 electron. A positive imbalance makes Vzz more positive, but uneven p orbitals, which aren't counted, often outweigh it.", "The isomer shift is against Ir metal, from the density at the nucleus by a straight line that is fitted to the measured shifts of 7 sites. So few sites make the known error itself unsure, and five of them are complex ions, which we calculated in salts of our own choice."]}, "run_times": {"this_property": ["r²SCAN single point with electric field gradients (8 atoms, 2,200 k-points): 57 s on 16 vCPUs (Intel Xeon).", "r²SCAN single point with electric field gradients on a coarser k-mesh as a check (8 atoms, 1,088 k-points): 50 s on 4 vCPUs (Intel Xeon).", "r²SCAN single point (8 atoms, 540 k-points): 64 s on 4 vCPUs (Intel Xeon).", "Together these used 23 vCPU-minutes."]}}